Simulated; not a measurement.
{"formula": "CsKWS4", "space_group": "P2_1/m", "property": "orbital make-up of the electronic states", "method": {"name": "r²SCAN+rVV10, with Löwdin's projections of the states", "program": "our DFT code", "known_error": "In our tests on 61 crystals, our DFT code and VASP agreed within 0.05 eV on a centre and 1 point on a share nine times in ten, but another choice of orbitals often changes a share by 10 to 60% of itself, and typically moves a centre by 0.1 eV, or by 0.3 for an early metal's d and 0.7 for a metal's p."}, "notes": ["Our DFT code projects the states on free atoms' orbitals, made orthogonal by Löwdin's method, and our own script averages over energy, so counts and shares are approximate.", "A shell's centre is the mean energy of the middle 80% of its filled states, over all its element's atoms, and its marks are the means around their 10% and 90% points. Its count includes its share of the bonds, so a formally empty shell has one too.", "Energies are from the valence-band top, and states are counted down to −17 eV. A shell may have gaps between its marks, so its centre is a mean and needn't be a level. Weight in a distant band can pull a mark far out, and the centre too.", "The shares of the highest filled and the lowest empty state are means over any states that are degenerate with them. Those within 0.3 eV can differ, since a flatter band nearby can outweigh that state.", "The rest of the states lies in shells that aren't named, such as most elements' outer s, or in no orbital, as between the atoms. Most metals' empty p shells aren't projected on, so their neighbours' counts and shares take in part of that weight.", "The empty d shell of Cs isn't projected on, so the other atoms' shares take in part of that weight.", "These states are calculated without spin–orbit coupling, which would split Cs 5p and W 5d.", "The remaining notes are on the crystal's structure and ground state.", "The gap in r²SCAN+rVV10 is typically 20 to 30% too narrow, by our tests."], "values": {"filled_shells": {"Cs 5p": {"electrons_per_atom": 6.0, "centre_eV": -7.29, "lower_mark_eV": -7.4, "upper_mark_eV": -7.0}, "K 3p": {"electrons_per_atom": 6.0, "centre_eV": -12.78, "lower_mark_eV": -12.9, "upper_mark_eV": -12.4}, "W 5d": {"electrons_per_atom": 4.6, "centre_eV": null, "lower_mark_eV": null, "upper_mark_eV": -2.6}, "S 3p": {"electrons_per_atom": 4.7, "centre_eV": -1.82, "lower_mark_eV": -3.3, "upper_mark_eV": -0.4}}, "shares_within_0.3_eV_of_the_valence_band_top_percent": {"S 3p": 98, "the rest": 2}, "shares_within_0.3_eV_of_the_conduction_band_bottom_percent": {"W 5d": 53, "S 3p": 37, "the rest": 10}, "shares_of_the_highest_filled_state_percent": {"S 3p": 99, "the rest": 1}, "shares_of_the_lowest_empty_state_percent": {"W 5d": 52, "S 3p": 32, "the rest": 16}}, "structure": {"cell": {"a": 6.488, "b": 6.996, "c": 9.776, "beta": 107.14}, "sites": [["Cs", "2e", 0.2289, 0.25, 0.1079], ["K", "2e", 0.8065, 0.25, 0.5075], ["W", "2e", 0.3827, 0.25, 0.7179], ["S", "2e", 0.3022, 0.25, 0.482], ["S", "2e", 0.733, 0.25, 0.8159], ["S", "4f", 0.2426, -0.0032, 0.7867]], "relaxed_in": "r²SCAN+rVV10", "starting_structure": "a calculated one from the Alexandria database"}, "ground_state": {"method": "r²SCAN+rVV10", "program": "our DFT code", "energy_above_hull_meV_per_atom": 0, "magnetic_order": "none"}, "notes_on_the_results": {"notes": ["Part of W 5d lies far down, among the s bands, which pull its lower mark down to −8.3 eV, and can pull its centre too, which comes out at −3.09 eV, so neither is given as a value.", "The highest energy at which Cs 5p holds most of the states is −7.12 eV, and the next band begins 3.50 eV above that. The highest energy at which K 3p holds most of the states is −12.67 eV, and the next band begins 0.25 eV above that."]}, "run_times": {"this_property": ["Our DFT code, r²SCAN+rVV10 single point with density of states (14 atoms, 48 k-points, 432-point k-mesh for the density of states): 75 s on 16 vCPUs (Intel Xeon)."]}}